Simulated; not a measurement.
{"formula": "Tl3Mn2UTe6", "space_group": "C2/m", "property": "altermagnetism and spin splitting", "method": {"name": "r²SCAN+rVV10", "program": "dft", "known_error": "Its classing of a given order agreed with a second analysis for all 137 antiferromagnets in our tests, so it is as sure as the calculated order and structure."}, "notes": ["These values belong to the calculated collinear order, which may well not be the real one, and another order would have others.", "The values leave out spin–orbit coupling.", "The remaining notes are on the crystal's structure and ground state.", "A partly filled 5f shell has several states in r²SCAN, and a calculation can end in one that is up to 0.1 eV per atom above the lowest, with another gap and another ranking of the magnetic orders.", "The moments on uranium are the spins alone, without the orbital moment, which opposes the spin and is usually as large or larger. The real moments on uranium, and their order, may be quite different, or they may vanish.", "Without a U, the gap in r²SCAN+rVV10 of a compound with moments on an open d shell can be several times too narrow.", "r²SCAN+rVV10 can choose the wrong magnetic order, or give one to a crystal that really has none."], "caution": "The crystal's structure or ground state is in some doubt; see the notes after the results.", "structure": {"cell": {"a": 7.323, "b": 12.673, "c": 8.414, "beta": 106.85}, "sites": [["Tl", "2a", 0, 0, 0], ["Tl", "4g", 0, 0.3383, 0], ["Mn", "4h", 0, 0.168, 0.5], ["U", "2d", 0, 0.5, 0.5], ["Te", "4i", 0.2255, 0, 0.7052], ["Te", "8j", 0.2397, 0.3291, 0.707]], "relaxed_in": "r²SCAN+rVV10", "starting_structure": "a calculated one from the Alexandria database"}, "values": {"is_altermagnet": false, "largest_spin_moment_within_a_sphere_μB": 4.42}, "ground_state": {"method": "r²SCAN+rVV10", "program": "dft", "energy_above_hull_meV_per_atom": 15, "magnetic_order": "antiferromagnetic", "kind_of_order_is_decided_in_this_method": false}, "notes_on_the_results": {"notes": ["In the calculated order, spins are parallel out to 7.32 Å, and opposed in 4/5 of the Mn–Mn pairs at 8.41 Å and in all of the U–U pairs at 8.41 Å. The real crystal's pattern can be another.", "It isn't an altermagnet, since a translation takes one spin's atoms to the other's, which makes the two spins' bands the same at every k-point. None of the orders that were searched is one.", "The remaining notes are on the crystal's structure and ground state.", "The magnetic order is undecided, since the lowest states are too close to rank with confidence.", "The gap depends on the order: in r²SCAN+rVV10 and on the same k-points, another state, with a net moment of 11.0 μB per formula unit, has no gap.", "The ground state's band edges weren't searched for again with spin–orbit coupling, so its gap with that may be too wide."]}}